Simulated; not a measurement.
{"formula": "TlSr2PuBr8", "space_group": "P2/m", "property": "orbital make-up of the electronic states", "method": {"name": "r²SCAN+U (U = 1 eV on Pu), with Löwdin's projections of the states", "program": "dft", "known_error": "We haven't tested it with a U on an f shell, and without a U another choice of orbitals often changes a share by 10 to 60% of itself, and typically moves a centre by 0.1 eV, or by 0.3 for an early metal's d and 0.7 for a metal's p."}, "notes": ["The DFT code projects the states on free atoms' orbitals, made orthogonal by Löwdin's method, and our own script averages over energy, so counts and shares are approximate.", "A shell's centre is the mean energy of the middle 80% of its filled states, over all its element's atoms, and its marks are the means around their 10% and 90% points. Its count includes its share of the bonds, so a formally empty shell has one too.", "Energies are from the valence-band top, and states are counted down to −12 eV, or −17 for Tl 6s, Tl 6p, Pu 6d and Br 4p. A shell may have gaps between its marks, so its centre is a mean and needn't be a level. Weight in a distant band can pull a mark far out, and the centre too.", "The U lowers the filled states of the shell that it acts on and raises the empty ones, so these figures depend on its size.", "In reality the 5f states of Pu are much changed by spin–orbit coupling and by correlation, which are left out, so their figures are only a rough guide.", "The shares of the highest filled and the lowest empty state are means over any states that are degenerate with them. Those within 0.3 eV can differ, since a flatter band nearby can outweigh that state.", "The rest of the states lies in shells that aren't named, such as most elements' outer s, or in no orbital, as between the atoms. Most metals' empty p shells aren't projected on, so their neighbours' counts and shares take in part of that weight.", "The empty d shell of Sr is projected on for the shares, and not for the counts.", "The d shells of Sr and Pu are wide enough to take in part of the neighbours' states, so their weight in the filled states can be too high.", "These states are calculated without spin–orbit coupling, which would split Br 4p and Tl 6p.", "The remaining notes are on the crystal's structure and ground state.", "r²SCAN+U can choose the wrong magnetic order, or give one to a crystal that really has none."], "caution": "The crystal's structure or ground state is in some doubt; see the notes after the results.", "values": {"filled_shells": {"Tl 6s": {"electrons_per_atom": 2.0, "centre_eV": -3.36, "lower_mark_eV": -4.5, "upper_mark_eV": -0.4}, "Tl 6p": {"electrons_per_atom": 0.8, "centre_eV": null, "lower_mark_eV": null, "upper_mark_eV": -1.5}, "Pu 6d": {"electrons_per_atom": 1.8, "centre_eV": null, "lower_mark_eV": null, "upper_mark_eV": -1.8}, "Pu 5f": {"electrons_per_atom": 5.2, "centre_eV": -0.79, "lower_mark_eV": -2.1, "upper_mark_eV": -0.2}, "Br 4p": {"electrons_per_atom": 5.6, "centre_eV": -1.96, "lower_mark_eV": -3.0, "upper_mark_eV": -1.1}}, "shares_within_0.3_eV_of_the_valence_band_top_percent": {"Pu 5f": 71, "Br 4p": 21, "Tl 6s": 6, "Sr 4d": 1, "the rest": 1}, "shares_within_0.3_eV_of_the_conduction_band_bottom_percent": {"Pu 5f": 92, "Br 4p": 6, "the rest": 1}, "shares_of_the_highest_filled_state_percent": {"Br 4p": 56, "Pu 5f": 25, "Tl 6s": 17, "the rest": 1}, "shares_of_the_lowest_empty_state_percent": {"Pu 5f": 93, "Br 4p": 5, "the rest": 2}, "other_spins_edge_below_the_valence_band_top_eV": 0.16, "other_spins_edge_above_the_conduction_band_bottom_eV": 1.71, "top_and_bottom_have_opposite_spins": false}, "structure": {"cell": {"a": 6.909, "b": 9.377, "c": 7.164, "beta": 89.93}, "sites": [["Tl", "1a", 0, 0, 0], ["Sr", "2l", 0.5, 0.2475, 0.5], ["Pu", "1b", 0, 0.5, 0], ["Br", "2m", 0.2612, 0, 0.3685], ["Br", "2n", 0.2526, 0.5, 0.3349], ["Br", "4o", 0.2439, 0.2819, 0.8479]], "relaxed_in": "r²SCAN+U (U = 1 eV on Pu)", "starting_structure": "a calculated one from the Alexandria database"}, "ground_state": {"method": "r²SCAN+U", "program": "dft", "energy_above_hull_meV_per_atom": 50, "magnetic_order": "ferromagnetic", "kind_of_order_is_decided_in_this_method": false}, "notes_on_the_results": {"notes": ["Part of Tl 6p lies far down, among the s bands, which pull its lower mark down to −14.0 eV, and can pull its centre too, which comes out at −4.19 eV, so neither is given as a value.", "Part of Pu 6d lies far down, among the s bands, which pull its lower mark down to −14.3 eV, and can pull its centre too, which comes out at −4.78 eV, so neither is given as a value.", "The remaining notes are on the crystal's structure and ground state.", "The ground state's moments on plutonium are the spins alone, without the orbital moments that spin–orbit coupling brings. The real moments on plutonium, and their order, may be quite different, or they may vanish.", "The magnetic order is undecided, since the lowest states are too close to rank with confidence.", "The gap depends on the order: in r²SCAN+U and on the same k-points, another state, with opposed spins and no net moment, has a gap that is 0.08 eV wider.", "The electrons with a U may settle in several states, and this is the lowest that a search found in this cell."]}, "run_times": {"this_property": ["r²SCAN+U single point with density of states, 2 runs (12 atoms, 48 k-points, 384-point k-mesh for the density of states, spin-polarised): 94 s to 2.9 min each on 16 vCPUs (Intel Xeon).", "Of these, the runs added for the analysis of the shells (methods run: r²SCAN+U) used 46 vCPU-minutes.", "Of these, the runs added for the analysis of the band edges (methods run: r²SCAN+U) used 25 vCPU-minutes.", "A calculation may also rest on runs that weren't added for it."]}}